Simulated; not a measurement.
{"material": "amorphous Cu₅₈Mo₄₂", "family": "amorphous metals", "design": {"base": "Cu", "second": "Mo", "second_percent": 42, "third": null, "third_percent": 0, "fourth": null, "fourth_percent": 0}, "nominal_atomic_percent": {"Cu": 58.0, "Mo": 42.0}, "method": "One cell of this glass, which learned potentials quenched from the melt and DFT then relaxed. One cell's values scatter about the glass's. So fast a quench leaves more disorder than a real glass has, and the composition may really crystallise or unmix. VASP then calculated the cells in r²SCAN at one k-point, without spin. A cell counts as relaxed if no force is over 0.15 eV/Å. For the moduli, our DFT code relaxed the atoms of this cell further, to a tolerance of 0.01 eV/Å, in r²SCAN at one k-point, at VASP's volume and with spin treated as in VASP. No atom moved by more than 0.02 Å. Our DFT code then relaxed the atoms again under each of six strains, at ±1%. A cell gives no moduli if an atom then moves by over 0.15 Å. One k-point is coarse for a metal, so a finer mesh could move the moduli either way. The moduli are Voigt's averages, an upper bound. Neighbours are counted within the mean of their solid-angle shells, and their means are over the atoms. The mean bond length averages each kind of bond's median. The formation energy is from the elements' crystals and molecules, whose runs had their own cutoff and k-meshes, with no correction.", "check_against_measurements": {"summary": "Against measurements on amorphous metals, this method's mean error, and its root-mean-square error in a change, were: density 3% high and 9% (31 cases); Young's modulus 9% low and 17% (58 cases, and 2 with no value). Over amorphous materials of all sorts, they were 1% high and 2% for 50 bond lengths, and 1% high and 13% for 53 coordination numbers. No formation energy or thermal conductivity was compared. Magnetisations were compared almost only for alloys rich in Fe, Co and Ni. The spins start parallel, so a dilute alloy can keep a moment here and really be no ferromagnet, as Co₄₅Y₅₅ did, with 0.12 T. Moduli for which DFT relaxed the atoms under strain, as here, weren't compared with measurements. In those that were, a learned potential proposed how the atoms shift, which relaxes them less fully, and so gives stiffer values. So this record's method is probably further below measured moduli, on average, than that comparison shows.", "properties": {"density": {"bar": "missed, with an error in a change of 9%, against a bar of 5.5% and 80% for predicting no change", "least_change_taken_as_resolved": "10%"}, "Young's modulus": {"bar": "unchecked", "least_change_taken_as_resolved": "22%"}}}, "caution": "Some of these results are doubtful; see the notes after them.", "atoms_in_the_cell": {"Cu": 58, "Mo": 42}, "density_g_per_cm3": 9.389, "youngs_modulus_gpa": 109.836, "mean_coordination": 12.44, "mean_bond_length_angstrom": 2.685, "formation_energy_ev_per_atom": 0.269, "bulk_modulus_gpa": 178.593, "shear_modulus_gpa": 39.297, "failures": [], "structure_from_the_learned_potential": {"cubic_cell_side_angstrom": 11.062, "positions_angstrom": {"Cu": [[9.425, 8.074, 6.156], [1.479, 4.097, 10.627], [9.602, 6.48, 9.961], [0.702, 5.787, 9.259], [3.167, 4.539, 9.08], [0.012, 5.802, 0.766], [10.797, 0.762, 1.37], [9.038, 3.648, 2.973], [2.247, 0.28, 0.026], [5.481, 3.801, 9.066], [4.633, 10.748, 10.943], [0.271, 7.997, 10.647], [1.87, 0.389, 2.47], [2.315, 0.857, 6.917], [4.242, 2.355, 10.718], [4.517, 9.101, 9.008], [4.096, 2.38, 7.652], [2.255, 2.473, 1.125], [6.504, 1.197, 0.287], [10.892, 3.395, 1.253], [9.954, 1.476, 8.962], [7.796, 2.54, 9.493], [3.543, 0.204, 8.892], [1.082, 0.966, 4.877], [9.268, 10.659, 5.304], [8.986, 8.84, 10.28], [2.158, 4.84, 1.764], [9.605, 6.077, 3.006], [9.979, 5.83, 7.48], [8.788, 10.41, 1.177], [2.267, 6.663, 11.054], [10.759, 10.699, 3.486], [0.117, 3.462, 5.529], [8.713, 0.851, 2.972], [9.294, 5.012, 5.165], [0.984, 10.982, 8.562], [4.399, 8.096, 0.088], [10.891, 9.236, 1.627], [0.301, 4.518, 3.38], [0.567, 3.234, 8.034], [0.455, 1.884, 10.541], [6.501, 10.808, 2.204], [2.373, 3.003, 6.085], [2.121, 8.955, 1.041], [2.203, 9.249, 9.734], [10.086, 3.892, 9.827], [10.725, 1.181, 6.753], [8.281, 0.173, 10.046], [10.874, 2.128, 3.325], [6.683, 9.501, 0.189], [2.264, 2.671, 3.531], [10.809, 10.439, 10.476], [5.856, 1.091, 9.032], [7.868, 9.551, 3.584], [2.325, 2.185, 9.224], [8.834, 2.093, 0.662], [10.037, 8.442, 3.826], [7.779, 4.936, 9.134]], "Mo": [[6.475, 3.88, 0.302], [7.066, 6.888, 10.847], [2.648, 5.037, 4.411], [5.158, 0.036, 6.66], [2.908, 7.101, 8.417], [2.753, 7.357, 5.495], [9.638, 9.975, 7.962], [7.161, 5.726, 6.665], [4.659, 2.737, 4.885], [6.067, 7.831, 2.177], [4.541, 5.447, 0.387], [8.066, 7.48, 8.228], [1.095, 7.032, 2.813], [6.89, 9.54, 8.675], [8.011, 0.759, 7.304], [7.201, 9.448, 6.197], [4.121, 9.84, 2.294], [6.437, 0.836, 4.649], [6.957, 5.468, 2.452], [0.557, 9.674, 6.041], [7.51, 7.116, 4.514], [5.093, 6.03, 4.494], [3.592, 7.098, 2.515], [8.834, 2.174, 5.16], [0.447, 8.082, 7.926], [9.003, 3.45, 7.256], [0.248, 6.637, 5.211], [3.562, 0.352, 4.634], [4.415, 4.978, 6.78], [5.316, 7.81, 6.79], [5.323, 6.392, 8.98], [4.946, 9.0, 4.526], [8.579, 7.809, 1.536], [6.924, 3.994, 4.747], [6.577, 2.794, 7.032], [8.668, 4.883, 0.683], [2.972, 9.409, 6.884], [4.401, 1.363, 2.228], [4.526, 3.967, 2.565], [1.969, 9.243, 3.834], [6.734, 2.479, 2.551], [1.638, 5.339, 6.896]]}}, "structure_relaxed_by_dft": {"cubic_cell_side_angstrom": 11.092, "positions_angstrom": {"Cu": [[9.508, 8.18, 5.947], [1.276, 4.121, 10.605], [9.636, 6.461, 9.947], [0.807, 6.009, 9.419], [3.281, 4.66, 9.499], [0.013, 5.875, 0.851], [10.874, 0.775, 1.378], [9.086, 3.792, 3.112], [1.996, 0.189, 11.029], [5.547, 3.846, 9.032], [4.457, 10.854, 11.037], [0.202, 8.054, 10.755], [2.024, 0.362, 2.396], [2.246, 0.896, 6.944], [4.35, 2.329, 10.591], [4.507, 9.254, 9.043], [4.023, 2.398, 7.716], [2.316, 2.429, 0.916], [6.486, 1.181, 0.267], [10.855, 3.388, 1.223], [9.878, 1.396, 8.943], [7.668, 2.448, 9.505], [3.406, 0.259, 8.945], [1.103, 1.218, 4.887], [9.312, 10.71, 5.227], [8.945, 8.781, 10.214], [2.287, 4.825, 1.655], [9.623, 6.172, 3.26], [10.198, 5.51, 7.681], [8.845, 10.364, 1.1], [2.339, 6.763, 0.059], [10.977, 10.819, 3.541], [0.004, 3.692, 5.535], [8.833, 0.801, 2.939], [9.132, 5.236, 5.481], [0.913, 10.964, 8.567], [4.484, 8.213, 0.096], [0.007, 9.389, 1.639], [0.357, 4.589, 3.245], [0.451, 3.171, 7.999], [0.336, 1.888, 10.509], [6.687, 10.905, 2.207], [2.357, 3.036, 5.978], [2.304, 9.045, 1.075], [2.111, 9.175, 9.716], [10.008, 3.852, 9.831], [10.716, 1.149, 6.737], [8.195, 0.061, 9.97], [10.873, 2.214, 3.31], [6.62, 9.604, 0.138], [2.334, 2.71, 3.327], [10.685, 10.474, 10.463], [5.837, 0.833, 9.037], [7.958, 9.473, 3.559], [2.269, 2.324, 9.284], [8.84, 2.085, 0.612], [10.252, 8.543, 3.755], [7.825, 4.916, 9.263]], "Mo": [[6.493, 3.902, 0.324], [7.129, 6.951, 10.914], [2.658, 5.066, 4.344], [4.99, 11.079, 6.709], [3.001, 7.103, 8.478], [2.714, 7.34, 5.558], [9.687, 9.881, 7.904], [6.76, 5.462, 6.91], [4.68, 2.617, 4.824], [6.147, 7.928, 2.22], [4.717, 5.628, 0.508], [8.228, 7.318, 7.92], [1.167, 7.054, 2.808], [6.928, 9.3, 8.59], [8.017, 0.66, 7.283], [7.247, 9.517, 6.162], [4.368, 9.958, 2.348], [6.517, 0.784, 4.655], [7.026, 5.585, 2.53], [0.587, 9.816, 5.976], [7.418, 7.122, 4.707], [5.081, 6.025, 4.598], [3.666, 7.129, 2.571], [8.861, 2.181, 5.146], [0.411, 8.054, 7.775], [8.873, 3.318, 7.303], [0.298, 6.569, 5.322], [3.477, 0.297, 4.661], [4.24, 4.944, 6.923], [5.253, 7.821, 6.86], [5.38, 6.501, 9.056], [5.007, 9.035, 4.575], [8.743, 7.742, 1.521], [6.949, 3.959, 4.789], [6.463, 2.634, 6.976], [8.707, 4.948, 0.777], [2.977, 9.446, 6.892], [4.53, 1.517, 2.185], [4.67, 4.11, 2.654], [2.071, 9.216, 3.853], [6.856, 2.497, 2.561], [1.692, 5.284, 7.074]]}}, "notes_on_the_results": {"known_limit": "A later test found that the cells of amorphous Cu₅₈Mo₄₂ have partly unmixed. On average, Cu is 76% of the atoms in a cell's richer half and 37% in the other, where a random mix would give about 66% and 50%. The means over the cells may therefore depend on their size, and needn't be a uniform film's."}, "run_times": ["tight r²SCAN relaxation in our DFT code, 6 runs (100 atoms): 31 to 74 s each on 16 vCPUs (AMD EPYC, Intel Xeon).", "r²SCAN relaxations in our DFT code at a strain of each sign, 28 runs (100 atoms): 65 to 250 s each on 16 vCPUs (AMD EPYC, Intel Xeon)."]}